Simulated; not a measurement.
{"fragment": "CH2CHCHC", "formula": "C4H4", "face": "Mo₃Si(110)", "about": "Part of a network of reactions for the thermal atomic layer deposition of Mo3Si on itself. The slab was cut from the crystal at rev-vdW-DF2's lattice (a = 4.891 Å), and is 6.7 Å thick, with its lowest 44% of atoms held and Si outermost. In rev-vdW-DF2 it had the lowest surface energy of 15 endings of 5 low-index faces that aren't polar, each in its smallest cell, at chemical potentials midway between those of the film's equilibria with its two neighbouring solids. In rev-vdW-DF2's tests of this slab with Cl, CO and an adatom, a finer k-mesh than the energies' moved an energy of adsorption by up to 0.008 eV (0.5%), a wider cell (where the site was the same) by 0.005 eV (0.3%), and more held layers by 0.05 eV (3.1%), where the percentages are of those energies' mean size.", "method": "Plane-wave PAW DFT. rev-vdW-DF2 made the structures and vibrations, from starts that learned potentials proposed, and r²SCAN+rVV10, optB88-vdW and RPBE are single points on those structures. optB88-vdW is close kin to rev-vdW-DF2, so their agreement shows little, and RPBE has no dispersion, so it binds large fragments too weakly. A star marks what is adsorbed. Each fragment is alone in its cell on a clean face, where a film that grows is crowded and rough. Energies are electronic, with no zero-point energy unless they say so. The slab is Mo48Si24, with its lowest 32 atoms held, in a cell of 1.35 nm² by 25 Å, with a dipole correction. Its k-mesh is 2×2 shifted for structures and 3×3 shifted for energies, which are extrapolated from a Gaussian smearing of 0.2 eV. Each energy had a search for lower electronic states. rev-vdW-DF2's also tested for a magnet, and the other methods have spin only where it found one. Free molecules and solids were relaxed in rev-vdW-DF2 too, in cells and meshes of their own, and each method has one cutoff for them and the slab. Atoms count as bonded within 1.22 times the sum of their covalent radii plus 0.1 Å, and hollows of different stacking aren't told apart. Wavenumbers are with the slab held still, so by the reduced mass the stretch of a bond to one of its atoms is too low, by up to about half where that atom is much the lighter.", "search": "The learned potential PET-MAD relaxed 112 starts, which were made by docking it at random sites. It then tried 64 changes to the lowest. Another learned potential relaxed 144 more starts. DFT relaxed 5 of the proposed structures.", "known_errors": ["Against 9 binding energies of H, O and small molecules on Ru, Rh and Ir, derived from measurements, the mean absolute error was 0.33 eV (29% of the mean size) in rev-vdW-DF2, 0.49 (43%) in r²SCAN+rVV10, 0.33 (29%) in optB88-vdW and 0.29 (25%) in RPBE. In rev-vdW-DF2, all of them were too strong. RPBE's error is mostly that of NH₃ and two alkanes, which it binds too weakly or not at all. In rev-vdW-DF2, 7 differences between them of over 0.2 eV (0.61 on average) were 25% off, and 100% had the right sign. So rev-vdW-DF2 missed our pass mark (0.2 eV and 25%, with differences under 50% off and 85% right in sign). Trends between faces are barely tested. No measured case had a halogen, a precursor or a large ligand, or was on Mo or a compound.", "A random 75 early fragments were searched again, about three times as hard and from another seed. In rev-vdW-DF2 that found a state over 0.1 eV lower (3% of a mean formation energy) in 6 of them, by at most 0.8 eV. The larger ones among them had had about 50 to 65 starts on PET-MAD, where later ones have 112."], "first_starts_that_became_something_else_on_PET-MAD": {"cyclo[CCH(CH2)CH]*": 3}, "formation_energy_eV": {"reaction": "4 CH4(g) → CH2CHCHC* + 6 H2(g)", "rev-vdW-DF2": 4.05, "r²SCAN+rVV10": 4.62, "optB88-vdW": 4.05, "RPBE": 5.34, "range": "1.29 eV, 29% of their mean size (0.57 eV without RPBE)", "signs": "agree"}, "in_rev-vdW-DF2": {"bonded": "C to 2 Mo and 1 Si; C to 1 Mo; C to 1 Si", "bonds_to_the_slab_Å": {"C1–Si(s)": [1.9], "C1–Mo(s)": [2.06, 2.35], "C2–Mo(s)": [2.41], "C6–Si(s)": [1.94]}, "own_bonds_Å": {"C1–C2": 1.43, "C2–H3": 1.09, "C2–C4": 1.4, "C4–H5": 1.09, "C4–C6": 1.47, "C6–H7": 1.1, "C6–H8": 1.1}, "bader_charge_e": -1.74, "bader_charges_e": {"C1": -1.15, "C2": -0.11, "H3": 0.04, "C4": -0.07, "H5": 0.04, "C6": -0.57, "H7": 0.04, "H8": 0.03}, "work_function_eV": {"clean": 4.7, "with_it": 4.43}, "d_band_centre_of_the_bonded_atoms_when_clean_eV": -0.28, "largest_move_of_a_slab_atom_Å": 0.2, "poses_and_their_eV_above_it_on_the_structures_mesh": [["C to 2 Mo and 1 Si; C to 1 Mo; C to 1 Si", 0.0], ["C to 2 Mo and 1 Si; C to 1 Si", 0.07], ["C to 2 Mo and 1 Si; C to 1 Mo (×2); C to 1 Si", 0.09]], "structure_Å": "C1 0.00 0.00 0.99; C2 0.01 1.16 1.83; H3 -0.93 1.55 2.22; C4 1.17 1.88 2.14; H5 1.05 2.87 2.58; C6 2.53 1.32 1.97; H7 2.66 0.35 2.47; H8 3.32 2.02 2.26; Mo(s) 0.89 -1.13 -0.50; Mo(s) 0.11 1.82 -0.49; Si(s) -1.59 -0.38 0.02; Si(s) 2.64 1.05 0.05"}, "run_times": ["a search for a fragment's poses with the learned potential PET-MAD (80 atoms): 562 s on 16 vCPUs (AMD EPYC).", "relaxations with a learned potential, and not DFT (80 atoms): 25 s on one shared H100.", "rev-vdW-DF2 relaxation of a slab, 6 runs (72 to 80 atoms): 31 to 320 s each on 16 vCPUs (AMD EPYC).", "rev-vdW-DF2 single point on a slab, with a search for lower electronic states, 4 runs (72 to 80 atoms): 15 to 843 s each on 16 vCPUs (AMD EPYC, Intel Xeon).", "r²SCAN+rVV10 single point on a slab, with a search for lower electronic states, 2 runs (72 to 80 atoms): 108 to 138 s each on 16 vCPUs (AMD EPYC).", "optB88-vdW single point on a slab, with a search for lower electronic states, 2 runs (72 to 80 atoms): 43 to 53 s each on 16 vCPUs (AMD EPYC).", "RPBE single point on a slab, with a search for lower electronic states, 2 runs (72 to 80 atoms): 35 to 128 s each on 16 vCPUs (AMD EPYC, Intel Xeon).", "rev-vdW-DF2 force constants of an adsorbate by finite differences in the DFT code, 2 runs (80 atoms): 456 to 569 s each on 16 vCPUs (AMD EPYC)."]}